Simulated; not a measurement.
{"formula": "C6H4Ag2N2O5", "space_group": "P2_1/c", "property": "point defect", "of": {"defect": "C vacancy", "site": ["C", "4e", 0.3712, 0.1639, 0.285]}, "method": {"name": "r²SCAN+rVV10 supercell at one k-point, searched from several starting structures in PBEsol, corrected for its size, and set against HSE06's band edges", "program": "VASP 6.6.1, with our DFT code for the band edges and the permittivity, and pydefect 0.10.1 for the correction"}, "notes": ["The remaining notes are on the crystal's structure and ground state.", "r²SCAN+rVV10 puts Cu's and Ag's filled d levels too high, so such a compound's gap is typically 0.6 to 1.1 eV too narrow, and can close."], "caution": "Some of these results are doubtful; see the notes after them.", "structure": {"cell": {"a": 7.328, "b": 15.986, "c": 7.134, "beta": 113.2}, "sites": [["Ag", "4e", 0.0212, 0.1107, 0.4673], ["Ag", "4e", 0.2587, 0.604, 0.8402], ["C", "4e", 0.0412, 0.1891, 0.9873], ["C", "4e", 0.2276, 0.2194, 0.1588], ["C", "4e", 0.352, 0.0697, 0.2712], ["C", "4e", 0.3712, 0.1639, 0.285], ["C", "4e", 0.4225, 0.1697, 0.8276], ["C", "4e", 0.4347, 0.7247, 0.5473], ["O", "4e", 0.0121, 0.1112, 0.9759], ["O", "4e", 0.0681, 0.7423, 0.6337], ["O", "4e", 0.1827, 0.5153, 0.2465], ["O", "4e", 0.2732, 0.0374, 0.3819], ["O", "4e", 0.424, 0.0315, 0.1638], ["N", "4e", 0.255, 0.1981, 0.6834], ["N", "4e", 0.4616, 0.6927, 0.068], ["H", "4e", 0.1632, 0.5072, 0.372], ["H", "4e", 0.3259, 0.5241, 0.2868], ["H", "4e", 0.2993, 0.7031, 0.4263], ["H", "4e", 0.442, 0.1026, 0.8461]], "relaxed_in": "r²SCAN+rVV10", "starting_structure": "a measured one from the Crystallography Open Database"}, "values": {"host_band_gap_eV": 2.9, "stable_charges": [0], "transition_levels": [], "formation_energy_with_fermi_level_at_valence_band_top_eV": {"0": -0.17}, "formation_energy_with_fermi_level_in_mid_gap_eV": -0.17, "growth_for_these_energies": {"chemical_potentials_from_elements_at_0_K_eV": {"C": 0.0}, "in_equilibrium_with": ["the phases into which the crystal would decompose, in its place", "elemental C", "solid CO₂ from the Materials Project", "solid C₃H₃O₃N₃ from the Materials Project"]}}, "ground_state": {"method": "r²SCAN+rVV10", "program": "our DFT code", "energy_above_hull_meV_per_atom": 235, "magnetic_order": "none"}, "notes_on_the_results": {"notes": ["Its formation energy is below zero at every Fermi level, so either the crystal takes up this defect in bulk, or a competing phase that would limit it isn't listed.", "Charges from +2 to −2 were calculated, in a supercell of 228 atoms whose images lie 12.1 Å apart. There, at one mean-value k-point, away from Γ, VASP relaxed 15 defect structures with PBEsol, and then, with r²SCAN+rVV10, the best at each charge that the defect held. A relaxation stops, often at its first step in the second functional, once it is predicted to gain under 4 meV more in the first or 8 meV in the second, and that gain is counted. One that runs out of steps may have up to 50 meV left. The size correction (after Kumagai and Oba) uses a static permittivity taken as 5.9 to 6.5 by axis. In our DFT code's perturbation theory with r²SCAN a polar vibration is too near zero in frequency to fix the permittivity, and that vibration is taken as real and very soft. Of three sites it is on the one that is lowest at a charge of 0, by 2.31 and 2.70 eV in PBEsol. Its other charges were started only there, and on another site its levels may differ. Of the six sites that C has, only three were calculated.", "Aligned by the mean electrostatic potential, HSE06's valence-band top lies 0.83 eV below r²SCAN+rVV10's, and its conduction-band bottom 0.46 eV above r²SCAN+rVV10's, whose gap is 1.61 eV with the supercell's settings. Unless it is said below, a deep level stays put while those edges move, so its depth changes by that edge's shift.", "The defect is neutral at every Fermi level, with no level in the gap.", "At a charge of 0, one N atom nearby moves 1.4 Å, into the empty site, and then has 3 C at 1.36 to 1.50 Å.", "By these energies the crystal can't form from H₂, N₂ and O₂ at 1000 K and 1 bar (−0.71 eV for H, −1.03 eV for N and −1.10 eV for O), so, of the growths that its competing phases allow, the one that needs the least of those gases is taken, whether or not it is the best. These energies put the crystal 235 meV per atom above its competing phases of other formulas, so it is taken as level with them, which narrows the chemical potentials' range or fixes them.", "No growth is in equilibrium with so unstable a crystal. Its own atoms' chemical potentials are on average 0.24 eV higher than those that are used, and one element's may be many times that, which would shift the formation energies, but not the levels.", "At a charge of 0 it has in effect become N on C's site beside a vacancy of N. No barrier to that change was calculated, so a plain vacancy may persist, with other levels. Only the nearest neighbours are listed, so longer bonds may be left out. HSE06 often makes so wide a gap too narrow, by a few tenths of an eV or, in the widest, by over 2 eV, so levels may lie further from one edge or both than is given, and one just inside the true gap may be missed. The edges' error also passes into the formation energies of charged states, and of those with a shallow or localised carrier.", "The remaining notes are on the crystal's structure and ground state.", "Its volume ends 7% smaller than in the measured structure from which it began."], "on_the_method": {"known_error": "This sort of defect wasn't checked systematically, but donors' levels deeper than 0.1 eV were 0.4 eV from measured ones on average, and anion vacancies' 0.6 eV; formation energies were 0.5 eV off for Schottky and Frenkel pairs, nearly all in halides, and a like calculation of neutral oxygen vacancies was 0.8 eV off."}}, "run_times": {"this_property": ["Our DFT code, r²SCAN single point, 2 runs (76 atoms): 12 s (16 k-points) and 37 s (60 k-points) on 16 vCPUs (AMD EPYC).", "Our DFT code, r²SCAN single point with band energies, 3 runs (76 atoms): from 24 s (24 k-points, bands at 4 k-points) to 32 s (16 k-points, bands at 49 k-points) on 16 vCPUs (AMD EPYC), summing to 81 s.", "Our DFT code, HSE06 single point with band energies (76 atoms, 12 k-points, bands at 2 k-points): 6.3 min on 32 vCPUs (AMD EPYC).", "Our DFT code, r²SCAN DFPT Γ-point phonons, permittivity and Born charges with their ground state (76 atoms, 20 k-points, further k-points of its own for the field's response): 24 min on 16 vCPUs (AMD EPYC).", "Our DFT code, r²SCAN DFPT Γ-point phonons with their ground state (76 atoms, 84 k-points): 37 min on 16 vCPUs (Intel Xeon).", "pydefect, finite-size charge corrections, 10 runs: 3 to 5 s each on 4 vCPUs, summing to 39 s.", "Its runs, timed or not, include those on the perfect crystal, and any on an element, but not those behind its hull of competing phases."]}}